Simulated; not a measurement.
{"formula": "BaSr3In", "space_group": "P2_1/c", "property": "electric field gradients and quadrupole couplings", "method": {"name": "r²SCAN", "program": "dft", "known_error": "In our tests on 74 crystals, none a known magnet or with a U, 83 quadrupole couplings lay typically 10% from the measured ones, but small ones can be far off, and in four salts with nearly degenerate d orbitals Fe's Mössbauer splittings were mostly 1.6 to 3 times too large."}, "notes": ["The gradients are for atoms at rest. Vzz is the tensor's principal value of largest size. A coupling is the size of eQVzz/h, for the isotope's tabulated quadrupole moment Q (Stone, IAEA, INDC(NDS)-0833, 2021). A site's number counts its element's sites in the structure's order.", "Spin–orbit coupling is left out, which can move the gradients at and beside In. In our tests it moved some heavy elements' by next to nothing, and Bi's in Bi₂Se₃ by over half.", "The gradients are those of the magnetic state, whose order, uneven filling of the orbitals or slight distortion can give a site a gradient or an asymmetry that the structure's symmetry forbids. Where it makes a site's atoms differ, the largest is given. An NQR line leaves out the hyperfine field of that order, which would split it."], "caution": "Some of these results are doubtful; see the notes after them.", "structure": {"cell": {"a": 9.284, "b": 9.193, "c": 11.897, "beta": 102.64}, "sites": [["Ba", "4e", 0.2116, 0.0208, 0.138], ["Sr", "4e", 0.0967, 0.6406, 0.9143], ["Sr", "4e", 0.2706, 0.529, 0.2524], ["Sr", "4e", 0.4356, 0.2039, 0.4722], ["In", "4e", 0.0704, 0.2597, 0.8647]], "relaxed_in": "r²SCAN", "starting_structure": "a calculated one from the Alexandria database"}, "values": {"sites": {"Ba": {"Vzz_1e21_V_per_m2": -2.83, "asymmetry": 0.77, "isotope": "137Ba", "quadrupole_coupling_size_MHz": 16.1, "highest_NQR_line_MHz": 8.81}, "Sr1": {"Vzz_1e21_V_per_m2": 4.17, "asymmetry": 0.2, "isotope": "87Sr", "quadrupole_coupling_size_MHz": 30.7, "highest_NQR_line_MHz": 5.11}, "Sr2": {"Vzz_1e21_V_per_m2": 4.18, "asymmetry": 0.61, "isotope": "87Sr", "quadrupole_coupling_size_MHz": 30.8, "highest_NQR_line_MHz": 4.97}, "Sr3": {"Vzz_1e21_V_per_m2": -5.71, "asymmetry": 0.35, "isotope": "87Sr", "quadrupole_coupling_size_MHz": 42.1, "highest_NQR_line_MHz": 6.95}, "In": {"Vzz_1e21_V_per_m2": 3.14, "asymmetry": 0.51, "Vzz_axis": "at 39° to its shortest bond (to Sr)", "isotope": "115In", "quadrupole_coupling_size_MHz": 58.6, "highest_NQR_line_MHz": 9.55}}}, "ground_state": {"method": "r²SCAN", "program": "dft", "energy_above_hull_meV_per_atom": 42, "magnetic_order": "ferromagnetic", "kind_of_order_is_decided_in_this_method": false}, "notes_on_the_results": {"notes": ["By Löwdin's projections, In's p orbital along the axis of Vzz holds 0.89 electrons, and the two across it 0.93 each on average. These counts move charge from anions to cations, so they compare only between sites with like neighbours, and to about 0.03 electron. In our tests an imbalance of under 0.2 electron followed the gradient poorly.", "At Ba, Sr1, Sr2 and Sr3, a coarser mesh of k-points may change the gradient by up to a quarter, or by 0.04 × 10²¹ V/m² where it is small.", "The remaining notes are on the crystal's structure and ground state.", "The magnetic order is undecided, since a rougher run with opposed spins, which are slight within the atomic spheres, ended near or below parallel spins and wasn't followed up. DFT often gives a metal weak moments that the real one lacks, so this one's may not be real."]}, "run_times": {"this_property": ["r²SCAN single point with electric field gradients, with its SCF unconverged, 2 runs (20 atoms, spin-polarised): 10 min (90 k-points) and 17 min (200 k-points) on 16 vCPUs (Intel Xeon).", "r²SCAN single point with electric field gradients, 2 runs (20 atoms, spin-polarised): 21 min (90 k-points) and 31 min (200 k-points) on 32 vCPUs (Intel Xeon).", "r²SCAN single point, with its SCF unconverged (20 atoms, 90 k-points, spin-polarised): 5.8 min on 16 vCPUs (Intel Xeon).", "r²SCAN single point (20 atoms, 90 k-points, spin-polarised): 24 min on 16 vCPUs (Intel Xeon).", "Together these used 43 vCPU-hours."]}}